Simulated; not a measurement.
{"formula": "Zr2InN", "space_group": "P6_3/mmc", "property": "surface energy and work function", "of": {"face": "(1 0 -1 1)", "terminations": ["N, with In at 0.23 Å beneath it as cut", "In, with Zr at 0.47 Å beneath it as cut"]}, "method": {"name": "r²SCAN on a slab", "program": "dft", "known_error": "In our r²SCAN tests, work functions were 0.2 eV too low on average and up to 0.7 (37 faces of 16 crystals), and five elements' mean surface energies within 21% of measurement; compounds' are untested."}, "notes": ["The surface stress is rough: in our test on one face of a metal, it went from 0.8 to 1.9 N/m with the mesh and the thickness.", "The cut breaks 22.0 Zr–Zr (3.14 to 3.29 Å), 10.0 Zr–N (2.27 Å), 8.0 In–In (3.29 Å) and 8.0 Zr–In (3.12 Å) bonds per nm², for the two new faces together.", "The slab's two sides differ, so its energy and stress are their means, and any pair of numbers is in the order of the terminations.", "The slab is bare and stoichiometric. A learned potential (PET-OMat) chose its cut and starting positions, from which r²SCAN relaxed it, with its middle held. A reconstruction may have been missed, and no other thickness was tried."], "structure": {"cell": {"a": 3.29, "c": 14.915}, "sites": [["Zr", "4f", "1/3", "2/3", 0.5839], ["In", "2c", "1/3", "2/3", 0.25], ["N", "2a", 0, 0, 0]], "relaxed_in": "r²SCAN", "starting_structure": "a calculated one from the Materials Project", "slab": {"atoms": 32, "thickness_A": 11.2, "surface_cell": {"a": 3.29, "b": 15.27, "gamma": 83.8}}}, "values": {"mean_surface_energy_J_per_m2": 1.59, "work_function_eV": [3.95, 3.68], "mean_tensile_surface_stress_averaged_over_directions_N_per_m": 1.0, "outer_atoms_move_out_from_slab_middle_A": [{"N": -0.34}, {"In": -0.09}]}, "ground_state": {"method": "r²SCAN", "program": "dft", "energy_above_hull_meV_per_atom": 0, "magnetic_order": "none"}, "notes_on_the_results": {"notes": ["Another cut of this face gives 1.58 J/m²."]}, "run_times": {"this_property": ["The learned potential PET-OMat, first guess at the structure, which DFT may not use (8 atoms): 11 s on 4 vCPUs (AMD EPYC).", "The learned potential PET-OMat, screening and relaxations of candidate slabs, 3 runs (at most 112 atoms): from 44 s (1 face) to 4.3 min (13 faces) on 16 vCPUs, summing to 5.8 min.", "r²SCAN relaxation in a fixed cell (8 atoms, 121 k-points, cell with vacuum, 4 steps): 45 s on 4 vCPUs (AMD EPYC).", "r²SCAN relaxation in a fixed cell, 4 runs (cell with vacuum, 6 steps): from 2.6 min (32 atoms, 33 k-points) to 15 min (64 atoms, 22 k-points) on 16 vCPUs (AMD EPYC), summing to 29 min.", "r²SCAN single point, 4 runs (8 atoms): from 6 s (1,445 k-points) to 56 s (1,632 k-points) on 4 vCPUs (AMD EPYC), summing to 1.8 min.", "r²SCAN single point, 5 runs: from 59 s (16 atoms, 816 k-points) to 3.7 min (64 atoms, 34 k-points, cell with vacuum) on 16 vCPUs (AMD EPYC), summing to 8.8 min.", "Together these used 12 vCPU-hours.", "These runs were for 5 cuts of its faces together."]}}